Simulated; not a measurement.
{"formula": "HfZrNi4In2", "space_group": "P-6m2", "property": "Bader charges", "method": {"name": "r²SCAN, with Bader's analysis of the density", "program": "our DFT code", "known_error": "In our tests on over 100 crystals, our DFT code's and VASP's mean charges of an element differed by 0.01 e in the median, and by about 0.3 e at most, in perchlorates, where our DFT code's match a calculation with all the electrons."}, "notes": ["A Bader charge is not an oxidation state: in a salt it's usually smaller, and in an alloy it also counts how the atoms share the space.", "Our own script averages the atoms' charges, and gives any maximum of the density on a bond between two like atoms of a non-metal or metalloid to those atoms.", "Electrons between the atoms, as in an electride, count as an atom's unless the density has a maximum there.", "The values leave out spin–orbit coupling."], "structure": {"cell": {"a": 4.274, "c": 7.975}, "sites": [["Hf", "1a", 0, 0, 0], ["Zr", "1d", "1/3", "2/3", 0.5], ["Ni", "2g", 0, 0, 0.34], ["Ni", "2h", "1/3", "2/3", 0.157], ["In", "2i", "2/3", "1/3", 0.2489]], "relaxed_in": "r²SCAN", "starting_structure": "a calculated one from the Open Quantum Materials Database"}, "values": {"mean_charges_e": {"Hf": 1.63, "Zr": 1.6, "Ni": -0.84, "In": 0.08}, "mean_basin_volumes_Å3": {"Hf": 14.2, "Zr": 14.2, "Ni": 15.3, "In": 18.2}}, "ground_state": {"method": "r²SCAN", "program": "our DFT code", "energy_above_hull_meV_per_atom": 40, "magnetic_order": "none"}, "run_times": {"this_property": ["Our DFT code, r²SCAN single point with Bader charges (8 atoms, 1,008 k-points): 42 s on 4 vCPUs (AMD EPYC)."]}}